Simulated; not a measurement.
{"formula": "Zr3Ru5Si2", "space_group": "P4/mbm", "property": "Mössbauer parameters", "of": {"nucleus": "99Ru"}, "method": {"name": "r²SCAN", "program": "dft", "known_error": "In our tests its isomer shifts missed 11 measured ones by 0.06 mm/s on average, of a range of 1.9."}, "notes": ["The parameters are for atoms at rest. Velocities are for the γ ray of 89.4 keV. The coupling is eQVzz, for the excited level's tabulated quadrupole moment Q of +231 mb (Stone, IAEA, INDC(NDS)-0833, 2021). A site's number counts its element's sites in the structure's order.", "The isomer shift is against Ru metal, from the density at the nucleus by a straight line that is fitted to the measured shifts of 11 sites. Four of those are complex ions, which we calculated in salts of our own choice. We haven't compared this nucleus's calculated couplings with measured ones.", "Where the asymmetry is near 1, the signs and Vzz's axis say little."], "values": {"sites": {"Ru1": {"isomer_shift_mm_per_s": -0.24, "quadrupole_coupling_mm_per_s": 0.82, "Vzz_1e21_V_per_m2": 10.6, "asymmetry": 0.12, "Vzz_axis": "along c"}, "Ru2": {"isomer_shift_mm_per_s": -0.25, "quadrupole_coupling_mm_per_s": 0.62, "Vzz_1e21_V_per_m2": 8.02, "asymmetry": 0.96, "Vzz_axis": "along c"}}, "mean_isomer_shift_mm_per_s": -0.25}, "structure": {"cell": {"a": 9.818, "c": 3.276}, "sites": [["Zr", "2a", 0, 0, 0], ["Zr", "4g", 0.1733, 0.6733, 0], ["Ru", "2c", 0, 0.5, 0.5], ["Ru", "8j", 0.07, 0.2131, 0.5], ["Si", "4g", 0.3748, 0.8748, 0]], "relaxed_in": "r²SCAN", "starting_structure": "a calculated one from the Alexandria database"}, "ground_state": {"method": "r²SCAN", "program": "dft", "energy_above_hull_meV_per_atom": 0, "magnetic_order": "none"}, "notes_on_the_results": {"notes": ["By Löwdin's projections, Ru1's d orbitals hold 7.52 electrons, and dxy + dx²−y² − (dxz + dyz)/2 − dz² is +0.03, with z along the axis of Vzz; Ru2's d orbitals hold 7.47 electrons, and dxy + dx²−y² − (dxz + dyz)/2 − dz² is +0.06, with z along the axis of Vzz. These counts move charge from anions to cations, so they compare only between sites with like neighbours, and to about 0.03 electron. A positive imbalance makes Vzz more positive, but uneven p orbitals, which aren't counted, often outweigh it."]}, "run_times": {"this_property": ["r²SCAN single point with electric field gradients, 2 runs (20 atoms): 10 s (288 k-points) and 16 s (600 k-points) on 16 vCPUs (AMD EPYC).", "r²SCAN single point (20 atoms, 288 k-points): 13 s on 16 vCPUs (AMD EPYC).", "Together these used 10 vCPU-minutes."]}}